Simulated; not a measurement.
{"formula": "Rb4AgCl6", "space_group": "P4/mnc", "property": "effective masses", "method": {"name": "r²SCAN+rVV10 without spin–orbit coupling or phonons, as the bare bands' conductivity masses, averaged over each edge's carriers at 300 K", "program": "The DFT code and BoltzTraP2 26.3.1"}, "notes": ["A carrier's mass is the harmonic mean over directions.", "The distance to the next band is the least at one k-point, among the states within 0.1 eV of the edge.", "The moments are held in their order, which a real crystal may have lost at 300 K. Another order, even of nearly the same energy, can halve or double a heavy mass.", "Values are capped at 50 mₑ. A heavier mass is only rough, and the interpolation's noise can make it far too light.", "The remaining notes are on the crystal's structure and ground state.", "Without a U, the gap in r²SCAN+rVV10 of a compound with moments on an open d shell can be several times too narrow.", "r²SCAN+rVV10 can choose the wrong magnetic order, or give one to a crystal that really has none."], "caution": "Some of these results are doubtful; see the notes after them.", "values": {"electron_mass_mₑ": 3.2, "electron_masses_by_direction_mₑ": {"in the ab plane": "over 50", "along c": 1.1}, "electron_density_of_states_mass_mₑ": 6.8, "effective_density_of_conduction_states_at_300_K_per_cm3": 4.5e+20, "conduction_bottom_at": "Γ", "distance_to_the_next_conduction_band_of_its_spin_eV": 4.27, "hole_mass_mₑ": 3.9, "hole_masses_by_direction_mₑ": {"in the ab plane": 29, "along c": 1.4}, "hole_density_of_states_mass_mₑ": 6.9, "effective_density_of_valence_states_at_300_K_per_cm3": 4.6e+20, "valence_top_at": "A", "distance_to_the_next_valence_band_of_its_spin_eV": 0.13}, "structure": {"cell": {"a": 8.625, "c": 8.786}, "sites": [["Rb", "8g", 0.1536, 0.6536, 0.25], ["Ag", "2a", 0, 0, 0], ["Cl", "4e", 0, 0, 0.2745], ["Cl", "8h", 0.1176, 0.3064, 0]], "relaxed_in": "r²SCAN+rVV10", "starting_structure": "a calculated one from the Alexandria database"}, "ground_state": {"method": "r²SCAN+rVV10", "program": "dft", "energy_above_hull_meV_per_atom": 35, "magnetic_order": "antiferromagnetic"}, "notes_on_the_results": {"notes": ["Electrons, whose edge lies at Γ: 79 mₑ in the ab plane and 1.10 along c, with a harmonic mean of 3.21. Their density-of-states mass, with all bands and valleys, is 6.83 mₑ. At the edge's own wavevector, the next band of its spin lies 4.27 eV higher. Among the states within 0.1 eV of the edge, that vertical distance is no smaller.", "The gap of these bands, 0.43 eV, is well under HSE06's, 1.31, so their edges may be other states than the real ones, or have other shapes."], "on_the_method": {"known_error": "We have no test on magnets or on bands as narrow as its electrons' and holes', whose masses depend strongly on the functional, and whose real carriers often hop as small polarons."}}, "run_times": {"this_property": ["r²SCAN+rVV10 single point with band energies, 5 runs (22 atoms, 54 k-points, spin-polarised): from 32 s (bands at 21 k-points) to 3.8 min (bands at 320 k-points) on 16 vCPUs (Intel Xeon), summing to 9.4 min.", "BoltzTraP2, band interpolation and Boltzmann transport (22 atoms, 8 bands, 389 irreducible k-points): 3 s on 4 vCPUs (AMD EPYC).", "Together these used 2.5 vCPU-hours."]}}